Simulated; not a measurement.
{"formula": "Sc2Rh6P", "space_group": "Fm-3m", "property": "orbital make-up of the electronic states", "method": {"name": "r²SCAN, with Löwdin's projections of the states", "program": "our DFT code", "known_error": "In our tests on 61 crystals, our DFT code and VASP agreed within 0.05 eV on a centre and 1 point on a share nine times in ten, but another choice of orbitals often changes a share by 10 to 60% of itself, and typically moves a centre by 0.1 eV, or by 0.3 for an early metal's d and 0.7 for a metal's p."}, "notes": ["Our DFT code projects the states on free atoms' orbitals, made orthogonal by Löwdin's method, and our own script averages over energy, so counts and shares are approximate.", "A shell's centre is the mean energy of the middle 80% of its filled states, over all its element's atoms, and its marks are the means around their 10% and 90% points. Its count includes its share of the bonds, so a formally empty shell has one too.", "Energies are from the Fermi level, and states are counted down to −12 eV, or −17 for Sc 3d and P 3p. A shell may have gaps between its marks, so its centre is a mean and needn't be a level. Weight in a distant band can pull a mark far out, and the centre too.", "Densities of states are of both spins, and are converged to about 5%, except beside narrow peaks and in dips. Those at the Fermi level are averaged over about 0.1 eV, so beside a steep edge they take in its tail.", "The rest of the states lies in shells that aren't named, such as most elements' outer s, or in no orbital, as between the atoms. Most metals' empty p shells aren't projected on, so their neighbours' counts and shares take in part of that weight.", "The d shell of Sc is wide enough to take in part of the neighbours' states, so its weight in the filled states and at the Fermi level can be too high."], "structure": {"cell": {"a": 8.179}, "sites": [["Sc", "8c", 0.25, 0.25, 0.25], ["Rh", "24e", 0.267, 0, 0], ["P", "4a", 0, 0, 0]], "relaxed_in": "r²SCAN", "starting_structure": "a calculated one from the Alexandria database"}, "values": {"filled_shells": {"Sc 3d": {"electrons_per_atom": 1.7, "centre_eV": -2.34, "lower_mark_eV": -4.5, "upper_mark_eV": -0.6}, "Rh 4d": {"electrons_per_atom": 8.3, "centre_eV": -2.71, "lower_mark_eV": -4.8, "upper_mark_eV": -0.9}, "P 3p": {"electrons_per_atom": 3.2, "centre_eV": -5.99, "lower_mark_eV": -7.0, "upper_mark_eV": -2.0}}, "states_at_the_fermi_level_per_eV_per_atom": 0.79, "mean_states_per_eV_per_atom_in_ranges_from_the_fermi_level": {"−1.5 to 0 eV": 1.11, "−0.3 to 0 eV": 0.68, "0 to 0.3 eV": 0.81, "0 to 1.5 eV": 0.35}, "shares_at_the_fermi_level_percent": {"Rh 4d": 86, "Sc 3d": 5, "P 3p": 2, "the rest": 7}, "states_at_the_fermi_level_per_eV_per_atom_of_its_element": {"Sc 3d": 0.19, "Rh 4d": 1.02, "P 3p": 0.11}}, "ground_state": {"method": "r²SCAN", "program": "our DFT code", "energy_above_hull_meV_per_atom": 0, "magnetic_order": "none"}, "notes_on_the_results": {"notes": ["Within 1.5 eV of the Fermi level the density of states, per eV and atom and averaged over about 0.1 eV, is highest (2.52) at −1.40 eV. It stays above half of that from −1.58 to −1.18 eV, which reaches beyond those 1.5 eV. Within 1.5 eV of the Fermi level it is lowest (0.014) at +0.80 eV."]}, "run_times": {"this_property": ["Our DFT code, r²SCAN single point with density of states (9 atoms, 8×8×8 k-mesh, 14×14×14 k-mesh for the density of states): 24 s on 4 vCPUs (AMD EPYC)."]}}